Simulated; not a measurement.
{"formula": "Sr2NpMoO6", "space_group": "P2_1/c", "property": "Bader charges", "method": {"name": "r²SCAN+U (U = 1 eV on Np and 2.7 eV on Mo), with Bader's analysis of the density", "program": "our DFT code", "known_error": "In our tests on over 100 crystals, our DFT code's and VASP's mean charges of an element differed by 0.01 e in the median, and by about 0.3 e at most, in perchlorates, where our DFT code's match a calculation with all the electrons."}, "notes": ["A Bader charge is not an oxidation state: in a salt it's usually smaller, and in an alloy it also counts how the atoms share the space.", "Our own script averages the atoms' charges, and gives any maximum of the density on a bond between two like atoms of a non-metal or metalloid to those atoms.", "The values leave out spin–orbit coupling.", "The remaining notes are on the crystal's structure and ground state.", "The ground state's moments on neptunium are the spins alone, without the orbital moments that spin–orbit coupling brings. The real moments on neptunium, and their order, may be quite different, or they may vanish.", "The gap in r²SCAN+U may be too narrow, but a U on Mo or W can also open a gap in a crystal that is really a metal.", "r²SCAN+U can choose the wrong magnetic order, or give one to a crystal that really has none."], "values": {"mean_charges_e": {"Sr": 1.62, "Np": 2.6, "Mo": 2.01, "O": -1.31}, "mean_basin_volumes_Å3": {"Sr": 16.5, "Np": 14.8, "Mo": 12.2, "O": 13.8}}, "structure": {"cell": {"a": 5.827, "b": 5.926, "c": 10.104, "beta": 125.01}, "sites": [["Sr", "4e", 0.2598, 0.0397, 0.7505], ["Np", "2a", 0, 0, 0], ["Mo", "2d", 0.5, 0, 0.5], ["O", "4e", 0.1671, 0.0272, 0.2516], ["O", "4e", 0.2538, 0.7074, 0.0446], ["O", "4e", 0.3379, 0.211, 0.0445]], "relaxed_in": "r²SCAN+U (U = 1 eV on Np and 2.7 eV on Mo)", "starting_structure": "a calculated one from the Alexandria database"}, "ground_state": {"method": "r²SCAN+U", "program": "our DFT code", "energy_above_hull_meV_per_atom": 33, "magnetic_order": "ferromagnetic"}, "run_times": {"this_property": ["Our DFT code, r²SCAN+U single point with Bader charges (20 atoms, 160 k-points, spin-polarised): 68 s on 16 vCPUs (Intel Xeon)."]}}